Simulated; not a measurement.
{"formula": "KNb2PS10", "space_group": "Pca2_1", "property": "effective masses", "method": {"name": "r²SCAN+rVV10 without spin–orbit coupling or phonons, as the bare bands' conductivity masses, averaged over each edge's carriers at 300 K", "program": "The DFT code and BoltzTraP2 26.3.1"}, "notes": ["A carrier's mass is the harmonic mean over directions.", "The distance to the next band is the least at one k-point, among the states within 0.1 eV of the edge.", "Spin–orbit coupling splits a degenerate valence top, and can make the holes' density-of-states mass lighter.", "Coordinates of k are in the reciprocal axes of the conventional cell.", "The remaining notes are on the crystal's structure and ground state.", "The gap in r²SCAN+rVV10 is typically 20 to 30% too narrow, by our tests."], "caution": "Some of these results are doubtful; see the notes after them.", "structure": {"cell": {"a": 13.027, "b": 7.484, "c": 13.308}, "sites": [["K", "4a", 0.1183, 0.002, 0], ["Nb", "4a", 0.0249, 0.5521, 0.2346], ["Nb", "4a", 0.1842, 0.5722, 0.7356], ["P", "4a", 0.1608, 0.9028, 0.3128], ["S", "4a", 0.0327, 0.8966, 0.222], ["S", "4a", 0.0503, 0.6329, 0.8717], ["S", "4a", 0.0539, 0.6548, 0.6076], ["S", "4a", 0.0996, 0.397, 0.5971], ["S", "4a", 0.1082, 0.3795, 0.867], ["S", "4a", 0.1504, 0.0869, 0.4187], ["S", "4a", 0.1683, 0.6414, 0.3669], ["S", "4a", 0.1708, 0.5552, 0.1055], ["S", "4a", 0.1756, 0.3394, 0.2002], ["S", "4a", 0.2065, 0.9153, 0.7301]], "relaxed_in": "r²SCAN+rVV10", "starting_structure": "a calculated one from the Materials Project"}, "values": {"electron_mass_mₑ": 5.0, "electron_masses_by_direction_mₑ": {"along b": 3.9, "along c": 4.1, "along a": 9.9}, "electron_density_of_states_mass_mₑ": 6.1, "effective_density_of_conduction_states_at_300_K_per_cm3": 3.8e+20, "conduction_bottom_at": "zone-boundary point k = (0.5, 0.5, 0)", "distance_to_the_next_conduction_band_eV": 0.0, "hole_mass_mₑ": 2.7, "hole_masses_by_direction_mₑ": {"along c": 1.5, "along a": 2.6, "along b": 24}, "hole_density_of_states_mass_mₑ": 6.3, "effective_density_of_valence_states_at_300_K_per_cm3": 3.9e+20, "valence_top_at": "zone-boundary point k = (0.5, 0, 0)", "distance_to_the_next_valence_band_eV": 0.0}, "ground_state": {"method": "r²SCAN+rVV10", "program": "dft", "energy_above_hull_meV_per_atom": 0, "magnetic_order": "none"}, "notes_on_the_results": {"notes": ["Two bands meet at the conduction bottom, to within 5 meV.", "Two bands meet at the valence top, to within 5 meV."], "on_the_method": {"known_error": "We have no test on bands as narrow as its electrons', whose masses depend strongly on the functional, and whose real carriers often hop as small polarons, while in our tests the holes' masses of nine semiconductors were 13% off HSE06's."}}, "run_times": {"this_property": ["r²SCAN+rVV10 single point with band energies, 7 runs (56 atoms, 12 k-points): from 11 s (bands at 2 k-points) to 15 min (bands at 320 k-points) on 16 vCPUs, summing to 45 min.", "BoltzTraP2, band interpolation and Boltzmann transport (56 atoms, 14 bands, 551 irreducible k-points): 7 s on 4 vCPUs (Intel Xeon).", "Together these used 12 vCPU-hours."]}}